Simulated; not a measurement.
{"formula": "KCdF3", "space_group": "Pnma", "property": "surface energy and band edges", "of": {"face": "(1 0 0)", "termination": "2 F, with K at 1.02 Å beneath it as cut"}, "method": {"name": "r²SCAN on a slab, with HSE06 for the band edges that are marked so", "program": "dft", "known_error": "In our tests on ten faces, ionisation energies were on average 0.4 eV off in HSE06 and 0.8 in r²SCAN, and up to 1.1 and 1.7 too low (MgO), and seven faces' affinities 0.3 and 0.4 eV off on average, and up to 0.9 and 1.2; the surface energy is untested."}, "notes": ["The band edges are the crystal's own, and leave out the face's states in the gap.", "The cut breaks 11.5 K–F (2.72 to 2.91 Å) and 7.6 Cd–F (2.22 Å) bonds per nm², for the two new faces together.", "The slab is bare and stoichiometric. A learned potential (PET-OMat) chose its cut and starting positions, from which r²SCAN relaxed it, with its middle held. A reconstruction may have been missed.", "The remaining notes are on the crystal's structure and ground state.", "The gap of a halide in r²SCAN is typically 25 to 35% too narrow, by our tests."], "structure": {"cell": {"a": 6.178, "b": 8.632, "c": 6.064}, "sites": [["K", "4c", 0.0436, 0.25, 0.4894], ["Cd", "4a", 0, 0, 0], ["F", "4c", 0.4753, 0.25, 0.5798], ["F", "8d", 0.2088, 0.5422, 0.707]], "relaxed_in": "r²SCAN", "starting_structure": "a measured one from the Crystallography Open Database", "slab": {"atoms": 60, "thickness_A": 18.5, "surface_cell": {"a": 6.06, "b": 8.63, "gamma": 90.0}}}, "values": {"surface_energy_J_per_m2": 0.53, "ionisation_energy_eV": 7.75, "electron_affinity_eV": 3.64, "ionisation_energy_hse06_eV": 8.69, "electron_affinity_hse06_eV": 3.27, "gap_at_face_eV": 3.94, "filled_surface_states_above_valence_top_eV": 0.17, "tensile_surface_stress_averaged_over_directions_N_per_m": 0.1, "outer_atoms_move_out_from_slab_middle_A": {"F": -0.32}}, "ground_state": {"method": "r²SCAN", "program": "dft", "energy_above_hull_meV_per_atom": 0, "magnetic_order": "none"}, "run_times": {"this_property": ["The learned potential PET-OMat, first guess at the structure, which DFT may not use (20 atoms): 9 s on 4 vCPUs (Intel Xeon).", "The learned potential PET-OMat, screening and relaxations of candidate slabs, 3 runs (at most 128 atoms): from 2.0 min (1 face) to 11 min (12 faces) on 16 vCPUs (AMD EPYC), summing to 16 min.", "r²SCAN single point, 6 runs (cell with vacuum): from 10 s (40 atoms, 12 k-points) to 71 s (60 atoms, 16 k-points) on 16 vCPUs, summing to 3.6 min.", "r²SCAN single point, 7 runs: from 16 s (20 atoms, 48 k-points) to 73 s (40 atoms, 12 k-points, cell with vacuum) on 4 vCPUs (Intel Xeon), summing to 3.6 min.", "r²SCAN relaxation in a fixed cell, 6 runs (cell with vacuum): from 14 s (60 atoms, 6 k-points, 5 steps) to 73 s (60 atoms, 9 k-points, 7 steps) on 16 vCPUs, summing to 3.1 min.", "r²SCAN single point with band energies, 3 runs (60 atoms, bands at 16 k-points, cell with vacuum): from 33 s (12 k-points) to 97 s (16 k-points) on 16 vCPUs, summing to 2.8 min.", "r²SCAN single point with band energies, 2 runs (20 atoms, bands at 1 k-point): 10 s (3×3×3 k-mesh) and 12 s (24 k-points) on 4 vCPUs (Intel Xeon).", "HSE06 single point with band energies (20 atoms, 3×3×3 k-mesh, bands at 3 k-points): 30 s on 16 vCPUs (Intel Xeon).", "HSE06 single point, 3 runs (40 atoms, 4 k-points, cell with vacuum): 23 s to 1.9 min each on 16 vCPUs, summing to 3.2 min.", "Together these used 7.9 vCPU-hours.", "These runs were for 3 cuts of its faces together."]}}